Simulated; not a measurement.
{"formula": "CaGa2I6", "space_group": "R3", "property": "band gap under pressure", "method": {"name": "r²SCAN+rVV10, from cells of slightly less and more volume with the shape and atoms relaxed, at 0 K", "program": "dft", "known_error": "In our tests of r²SCAN on nine mostly stiff crystals without moments, the gap's dE/d ln V was on average 1.0 eV from the measured one and its dE/dP 7 meV per GPa, though a soft crystal's error per GPa can be many times that."}, "notes": ["Its molecules, chains or layers are only weakly bound to one another, so the modulus, and any slope per GPa, is rough.", "The slopes leave out spin–orbit coupling, which can change them.", "The remaining notes are on the crystal's structure and ground state.", "The gap of a halide in r²SCAN+rVV10 is typically 25 to 35% too narrow, by our tests."], "caution": "Some of these results are doubtful; see the notes after them.", "structure": {"cell": {"a": 7.349, "c": 22.925}, "sites": [["Ca", "3a", 0, 0, 0], ["Ga", "3a", 0, 0, 0.281], ["Ga", "3a", 0, 0, 0.3847], ["I", "9b", 0.004, 0.3395, 0.7565], ["I", "9b", 0.0053, 0.6647, 0.5764]], "relaxed_in": "r²SCAN+rVV10", "starting_structure": "a calculated one from the Open Quantum Materials Database"}, "values": {"gap_slope_with_pressure_meV_per_GPa": -108, "gap_slope_with_log_volume_eV": 1.16, "least_direct_gap_slope_with_log_volume_eV": 0.55, "hydrostatic_bulk_modulus_GPa": 10.7}, "ground_state": {"method": "r²SCAN+rVV10", "program": "dft", "energy_above_hull_meV_per_atom": 0, "band_gap_eV": 2.79, "band_gap_with_spin_orbit_eV": 2.7, "magnetic_order": "none"}, "notes_on_the_results": {"notes": ["With 2% less and more volume (steps of 0.02 in ln V), and the shape and atoms relaxed, the pressure changes by +0.23 and −0.20 GPa, which is a bulk modulus of 10.7 GPa. Each 1% of volume changes a by 0.28% and c by 0.45%.", "The r²SCAN+rVV10 gap changes by −23 meV when squeezed and by +23 meV when stretched, so dE/d ln V is 1.16 eV and dE/dP is −108.2 meV per GPa.", "The least direct gap changes by −11 meV when squeezed and by +11 meV when stretched, so its dE/d ln V is 0.55 eV and its dE/dP is −51.0 meV per GPa.", "A slope of under 1 eV in the volume is within the method's error, so even its sign is unsure."]}, "run_times": {"this_property": ["r²SCAN+rVV10 relaxation in a fixed cell, 5 runs (9 atoms, 100 k-points): from 10 s (1 step) to 37 s (5 steps) on 16 vCPUs (Intel Xeon), summing to 1.7 min.", "r²SCAN+rVV10 single point with band energies, 3 runs (9 atoms, 25 k-points, bands at 18 k-points): 19 s each on 4 vCPUs (Intel Xeon), summing to 57 s.", "Together these used 31 vCPU-minutes."]}}